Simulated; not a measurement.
{"formula": "Ru3IrO8", "space_group": "Immm", "property": "core-level shift in X-ray photoemission", "of": {"line": "Ir 4f", "reference": "iridium, in space group 225"}, "method": {"name": "r²SCAN without spin–orbit coupling, with a core electron lifted to the Fermi level on one atom in a supercell of 48 atoms, and the valence electrons relaxed (ΔSCF). Our own script subtracts the reference crystal's result", "program": "VASP 6.6.1", "known_error": "Our only tests on magnets were ten lines of Fe, Co, Ni, NiO, Co₃Sn₂S₂, CuBi₂O₄ and VN (to which r²SCAN gives moments), of which divalent Cu's lay 1.5 eV below the measured one, and the others from 0.7 below to 0.4 above, while in ionic oxides without moments most lines were about 1 eV too high."}, "notes": ["A positive shift is a higher binding energy than the reference's. The initial-state part is from the level's depth in the ground state, and the screening part is positive where the hole is screened less well than in the reference. Satellites, vibrations and surfaces are left out.", "The level's depth is from the crystal's own cell, and the screening part from two runs of the supercell with the same settings, with the hole and without. There the hole's atom is a species of its own, and the others may have softer PAW files.", "The reference was calculated at its measured structure.", "The remaining notes are on the crystal's structure and ground state.", "Without a U, r²SCAN can turn an insulating oxide or halide with moments into a metal.", "The magnetic orders were compared without spin–orbit coupling, which is strong on Ru, and can change which is lowest.", "r²SCAN can give a metal moments that are too large, or that the real one lacks, and can choose the wrong order."], "caution": "Some of these results are doubtful; see the notes after them.", "structure": {"cell": {"a": 6.259, "b": 6.347, "c": 6.341}, "sites": [["Ru", "2a", 0, 0, 0], ["Ru", "4f", 0.2507, 0.5, 0], ["Ir", "2b", 0, 0.5, 0.5], ["O", "4i", 0, 0, 0.3058], ["O", "4j", 0.5, 0, 0.3061], ["O", "8n", 0.2496, 0.1941, 0]], "relaxed_in": "r²SCAN", "starting_structure": "an ordered model of a disordered alloy, made by putting other elements into a structure from the Materials Project or the Crystallography Open Database and relaxing it with the learned potential PET-OMat"}, "values": {"binding_energy_from_the_fermi_level_eV": 61.45, "binding_energy_shift_eV": 0.65, "initial_state_part_eV": 0.5, "screening_part_eV": 0.15, "counted_from": "the Fermi level", "reference_counted_from": "the Fermi level"}, "ground_state": {"method": "r²SCAN", "program": "our DFT code", "energy_above_hull_meV_per_atom": 0, "magnetic_order": "ferrimagnetic"}, "notes_on_the_results": {"notes": ["The spins were started in the crystal's ferrimagnetic order. The reference, iridium, is calculated with no moments allowed, so any shift includes what the moments themselves do.", "A magnetic oxide or halide that has no gap here may be a false metal, whose orbitals can rearrange throughout the supercell once the hole lowers the symmetry, and so make the hole too cheap. A cell of 24 atoms gives the same cost within 0.1 eV, which shows no sign of such a rearrangement. It doesn't tell whether the real crystal has a gap."]}, "run_times": {"this_property": ["VASP, r²SCAN ground state with its core levels, 2 runs: 13 s (1 atom, 24×24×24 k-mesh) and 5.9 min (12 atoms, 9×9×9 k-mesh, spin-polarised) on 16 vCPUs (AMD EPYC).", "VASP, r²SCAN ΔSCF core-level binding energy from a ground state and a core-hole run, 3 runs: from 4.0 min (27 atoms, 4×4×4 k-mesh) to 49 min (48 atoms, 4×4×4 k-mesh, spin-polarised) on 16 vCPUs, summing to 68 min.", "Together these used 20 vCPU-hours.", "Its runs, timed or not, include those on its reference."]}}